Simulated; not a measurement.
{"formula": "SiP2", "space_group": "Pa-3", "property": "vacancy", "of": {"defect": "Si vacancy", "ends_as": "P on Si's site beside a vacancy of P", "charge": 0}, "method": {"name": "r²SCAN supercell, relaxed in a fixed cell", "program": "dft", "known_error": "In 25 pure metals the vacancy's energy was 0.3 eV from the measured one on average and up to 1.1 eV off; no alloy or metallic compound was checked, and of magnetic compounds only two oxides, whose O vacancies were 0.3 and 0.9 eV too high."}, "notes": ["It is in a supercell of 48 atoms that repeats every 9.9 Å.", "Its cell was run without spin, so no moment was looked for.", "In the compound the chemical potential of Si is at most its element's, and wherever it is lower, the vacancy costs less by as much.", "The remaining notes are on the crystal's structure and ground state.", "A real form can lie above another if it is made at high pressure or temperature. DFT can also misrank two forms, as r²SCAN puts rutile above anatase, and hcp Co above bcc."], "caution": "The crystal's structure or ground state is in some doubt; see the notes after the results.", "values": {"formation_energy_with_its_atom_put_in_its_element_eV": 2.6, "the_same_with_no_atom_moved_eV": 3.31, "element_as": "Si (space group Fd-3m)", "change_of_net_moment_muB": null}, "structure": {"cell": {"a": 5.725}, "sites": [["Si", "4a", 0, 0, 0], ["P", "8c", 0.3914, 0.3914, 0.3914]], "relaxed_in": "r²SCAN", "starting_structure": "a measured one from the Crystallography Open Database"}, "ground_state": {"method": "r²SCAN", "program": "dft", "energy_above_hull_meV_per_atom": 14, "magnetic_order": "none"}, "notes_on_the_results": {"notes": ["Relaxing moves the nearest atoms: 6 P by between 2.28 Å inwards and 0.05 Å outwards. One P atom moves into the empty site and leaves its own, so the defect is an antisite beside a vacancy of P. The distances that shorten by 0.4 Å or more, to under 3.6 Å, are 1 P–P from 4.81 to 2.28 Å, 2 P–P from 3.52 to 2.43 Å, 2 P–P from 3.29 to 2.45 Å, 1 P–P from 5.01 to 3.54 Å, 1 P–P from 5.73 to 3.54 Å and 1 P–P from 5.16 to 3.54 Å.", "One P lies 5.6 Å away, about as far as the supercell reaches, yet its bond to one Si, which is 4.0 Å from the defect, goes from 2.41 to 2.27 Å. So the distortion may be that of the defect and its copies together, and a lone one's may differ. A learned potential (PET-OMat) gave DFT its first guess. It also pushed the atoms around this vacancy to look for other minima, and the lowest that it reached in that way led DFT to the form that counts. Such a search can miss a still lower one. Also relaxed: the same site from its first guess, 0.54 eV higher (its largest move is P's 0.07 Å). That comparison is only on the relaxation's coarser k-points.", "The remaining notes are on the crystal's structure and ground state.", "The crystal lies 14 meV per atom above another structure of this formula, one from the Materials Project in space group Pbam, whose strongest bonds, judged by their lengths, form layers."]}, "run_times": {"this_property": ["The learned potential PET-OMat, relaxations of a supercell with a vacancy (47 atoms, 1 defect position): 35 s on 16 vCPUs (AMD EPYC).", "r²SCAN relaxation in a fixed cell, 3 runs (3×3×3 k-mesh): from 9 s (47 atoms, 4 steps) to 35 s (47 atoms, 7 steps) on 16 vCPUs (AMD EPYC), summing to 67 s.", "r²SCAN single point, 2 runs (12 atoms): 5 s (108 k-points) and 13 s (864 k-points) on 4 vCPUs (AMD EPYC).", "r²SCAN single point, 2 runs (47 atoms): 7 s (3×3×3 k-mesh) and 99 s (6×6×6 k-mesh) on 16 vCPUs (AMD EPYC).", "Together these used 57 vCPU-minutes.", "Its runs, timed or not, include those on the perfect crystal, but not any shared ones behind its element's energy."]}}